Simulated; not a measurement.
{"formula": "Ti2Fe2Co2InAl", "space_group": "P-4m2", "property": "Bader charges", "method": {"name": "r²SCAN, with Bader's analysis of the density", "program": "our DFT code", "known_error": "In our tests on over 100 crystals, our DFT code's and VASP's mean charges of an element differed by 0.01 e in the median, and by about 0.3 e at most, in perchlorates, where our DFT code's match a calculation with all the electrons."}, "notes": ["A Bader charge is not an oxidation state: in a salt it's usually smaller, and in an alloy it also counts how the atoms share the space.", "Our own script averages the atoms' charges, and gives any maximum of the density on a bond between two like atoms of a non-metal or metalloid to those atoms.", "Electrons between the atoms, as in an electride, count as an atom's unless the density has a maximum there.", "The remaining notes are on the crystal's structure and ground state.", "r²SCAN puts the magnetic metals Cr, Fe and Co too low in energy beside many of their compounds, so one that has been made can seem unstable, most of all where that element is among its competing phases.", "r²SCAN can give a metal moments that are too large, or that the real one lacks, and can choose the wrong order."], "structure": {"cell": {"a": 4.275, "c": 5.888}, "sites": [["Ti", "1a", 0, 0, 0], ["Ti", "1c", 0.5, 0.5, 0.5], ["Fe", "2g", 0, 0.5, 0.2616], ["Co", "2g", 0, 0.5, 0.735], ["In", "1b", 0.5, 0.5, 0], ["Al", "1d", 0, 0, 0.5]], "relaxed_in": "r²SCAN", "starting_structure": "a calculated one from the Open Quantum Materials Database"}, "values": {"mean_charges_e": {"Ti": 1.28, "Fe": -0.84, "Co": -1.1, "In": -0.15, "Al": 1.47}, "mean_basin_volumes_Å3": {"Ti": 9.9, "Fe": 15.6, "Co": 16.1, "In": 16.9, "Al": 7.6}}, "ground_state": {"method": "r²SCAN", "program": "our DFT code", "energy_above_hull_meV_per_atom": 140, "magnetic_order": "antiferromagnetic"}, "run_times": {"this_property": ["Our DFT code, r²SCAN single point with Bader charges (8 atoms, 864 k-points, spin-polarised): 81 s on 16 vCPUs (AMD EPYC)."]}}